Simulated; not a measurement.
{"formula": "K2MgHfTe4", "space_group": "P2/m", "property": "refractive index and optical absorption", "method": {"name": "r²SCAN+rVV10 by independent particles, moved to HSE06's gap, without excitons, local fields, phonons or spin–orbit coupling", "program": "dft", "known_error": "In our tests on 54 crystals with direct gaps over 1.2 eV, it missed the refractive index measured below the gap by 3% on average, while Abbe numbers were about a quarter too high, and absorption near the edge was often only half the measured."}, "notes": ["If p, d or f levels of Te form a band edge, spin–orbit coupling mixes them, which can brighten a weak or forbidden transition, though not one that parity forbids, and can shrink the spread between polarisations.", "The onsets share the error of HSE06's gap. In our tests on 150 semiconductors to which it gave 1 to 4 eV, HSE06 missed the measured gap by 0.3 eV on average, and was up to about 1 eV too narrow in ionic ones.", "The remaining notes are on the crystal's structure and ground state.", "Without spin–orbit coupling, a narrow gap in r²SCAN+rVV10 of a compound of Sb, Te, Hg or Tl can be too wide as well as too narrow.", "With spin–orbit coupling a gap in r²SCAN+rVV10 is usually too narrow, so it needn't be nearer the real one than the gap without."], "caution": "Some of these results are doubtful; see the notes after them.", "structure": {"cell": {"a": 7.467, "b": 4.255, "c": 8.416, "beta": 107.1}, "sites": [["K", "1a", 0, 0, 0], ["K", "1e", 0.5, 0.5, 0], ["Mg", "1f", 0, 0.5, 0.5], ["Hf", "1g", 0.5, 0, 0.5], ["Te", "2m", 0.2396, 0, 0.6964], ["Te", "2n", 0.2747, 0.5, 0.2983]], "relaxed_in": "r²SCAN+rVV10", "starting_structure": "a calculated one from the Alexandria database"}, "values": {"refractive_index_at_long_wavelengths": 2.78, "electronic_permittivity": 7.74, "refractive_index_at_589_nm": 3.42, "refractive_index_at_589_nm_by_polarisation": {"nearly perpendicular to the ab plane": 2.91, "along b": 3.46, "at 3° from a": 3.84}, "birefringence_at_long_wavelengths": 0.462, "birefringence_at_589_nm": 0.925, "abbe_number": null, "onset_of_direct_absorption_at_1_per_μm_eV": 1.06, "onset_above_band_gap_eV": 0.03, "onset_of_direct_absorption_at_10_per_μm_eV": 2.25, "direct_absorption_at_589_nm_per_μm": 1.7, "efficiency_of_an_ideal_solar_cell_0.5_μm_thick_by_direct_absorption_percent": 26.4}, "ground_state": {"method": "r²SCAN+rVV10", "program": "dft", "energy_above_hull_meV_per_atom": 4, "magnetic_order": "none"}, "notes_on_the_results": {"notes": ["Every transition is moved up by 0.35 eV, which makes the least direct gap 1.03 eV, as in HSE06. That is also its band gap.", "The transition across r²SCAN+rVV10's least direct gap, at Γ, is weak: its Kane energy 2|p|²/m is 0.52 eV, as a mean over polarisations. The first transition at that point whose mean Kane energy is 1 eV or more lies 1.08 eV higher.", "Some polarisation reaches 1 per μm at 1.03 eV, and at 2.18 eV all of them do, a spread of 1.14 eV. The first polarisation lies along b and the last along c, 90° apart. In between, the strongest absorption falls back to 0.92 per μm, at 1.70 eV.", "Up to 8 eV, the mean ε₂, smoothed by 0.1 eV, has peaks of 2.5 at 1.3 eV, 10 at 2.6 eV and 9.7 at 6.0 eV.", "Light of 589 nm lies above the direct gap, so the index there is the real part of a complex one, which we haven't tested and which can change fast with the wavelength. The mean index rises by 0.7585 from 656 to 486 nm, for an Abbe number of 3.2, which doesn't count, since the crystal absorbs at or near those wavelengths.", "Sunlight (AM1.5G) offers 46.4 mA/cm² above the band gap of 1.03 eV, of which a film 500 nm thick on a mirror, with no reflection at its front, absorbs 38.7. With only the radiative loss of a perfect absorber with that gap, a film's efficiency would be 26.4%.", "Spin–orbit coupling, which is left out, narrows the least direct gap by 0.29 eV, and may move the onsets by as much. The absorption at 589 nm could then be much stronger."]}, "run_times": {"this_property": ["HSE06 single point with band energies (8 atoms, 72 k-points, bands at 5 k-points): 41 s on 16 vCPUs (Intel Xeon).", "r²SCAN+rVV10 single point with independent-particle optics (8 atoms, 140 k-points, 70-point k-mesh for the optics, 109 bands, k·p interpolation between the k-points): 1.7 min on 4 vCPUs (Intel Xeon).", "r²SCAN+rVV10 single point with independent-particle optics (8 atoms, 140 k-points, 1 k-point for the optics, 19 empty bands): 59 s on 4 vCPUs (Intel Xeon).", "Together these used 22 vCPU-minutes."]}}